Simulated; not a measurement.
{"formula": "Cr2Se2IBr", "space_group": "Pmm2", "property": "orbital make-up of the electronic states", "method": {"name": "r²SCAN+rVV10, with Löwdin's projections of the states", "program": "our DFT code", "known_error": "In our tests on 61 crystals, our DFT code and VASP agreed within 0.05 eV on a centre and 1 point on a share nine times in ten, but another choice of orbitals often changes a share by 10 to 60% of itself, and typically moves a centre by 0.1 eV, or by 0.3 for an early metal's d and 0.7 for a metal's p."}, "notes": ["Our DFT code projects the states on free atoms' orbitals, made orthogonal by Löwdin's method, and our own script averages over energy, so counts and shares are approximate.", "A shell's centre is the mean energy of the middle 80% of its filled states, over all its element's atoms, and its marks are the means around their 10% and 90% points. Its count includes its share of the bonds, so a formally empty shell has one too.", "Energies are from the valence-band top, and states are counted down to −17 eV. A shell may have gaps between its marks, so its centre is a mean and needn't be a level. Weight in a distant band can pull a mark far out, and the centre too.", "The shares of the highest filled and the lowest empty state are means over any states that are degenerate with them. Those within 0.3 eV can differ, since a flatter band nearby can outweigh that state.", "The rest of the states lies in shells that aren't named, such as most elements' outer s, or in no orbital, as between the atoms. Most metals' empty p shells aren't projected on, so their neighbours' counts and shares take in part of that weight.", "These states are calculated without spin–orbit coupling, which would split Br 4p, I 5p and Se 4p, and could mix or swap the make-up of the band edges.", "The remaining notes are on the crystal's structure and ground state.", "The ground state's two gaps alone don't show whether spin–orbit coupling has inverted the bands.", "Without a U, the gap in r²SCAN+rVV10 of a compound with moments on an open d shell can be several times too narrow.", "With spin–orbit coupling a gap in r²SCAN+rVV10 is usually too narrow, unless the bands are inverted, so it needn't be nearer the real one than the gap without.", "r²SCAN+rVV10 can choose the wrong magnetic order, or give one to a crystal that really has none."], "caution": "The crystal's structure or ground state is in some doubt; see the notes after the results.", "structure": {"cell": {"a": 3.696, "b": 5.013, "c": 8.259}, "sites": [["Cr", "1a", 0, 0, 0], ["Cr", "1d", 0.5, 0.5, 0.2571], ["Se", "1b", 0, 0.5, 0.0497], ["Se", "1c", 0.5, 0, 0.2077], ["I", "1b", 0, 0.5, 0.4948], ["Br", "1c", 0.5, 0, 0.7902]], "relaxed_in": "r²SCAN+rVV10", "starting_structure": "a calculated one, made by putting other elements into a structure from the Materials Project or the Crystallography Open Database and relaxing it with the learned potential PET-OMat"}, "values": {"filled_shells": {"Cr 3d": {"electrons_per_atom": 4.7, "centre_eV": -2.25, "lower_mark_eV": -4.7, "upper_mark_eV": -1.0}, "Se 4p": {"electrons_per_atom": 4.6, "centre_eV": -2.96, "lower_mark_eV": -5.0, "upper_mark_eV": -1.0}, "I 5p": {"electrons_per_atom": 5.2, "centre_eV": -2.23, "lower_mark_eV": -4.1, "upper_mark_eV": -0.7}, "Br 4p": {"electrons_per_atom": 5.4, "centre_eV": -2.95, "lower_mark_eV": -4.4, "upper_mark_eV": -1.2}}, "shares_within_0.3_eV_of_the_valence_band_top_percent": {"I 5p": 36, "Se 4p": 32, "Cr 3d": 18, "Br 4p": 12, "the rest": 2}, "shares_within_0.3_eV_of_the_conduction_band_bottom_percent": {"Cr 3d": 70, "Se 4p": 11, "Br 4p": 3, "I 5p": 3, "the rest": 12}, "shares_of_the_highest_filled_state_percent": {"Se 4p": 51, "I 5p": 28, "Br 4p": 12, "Cr 3d": 8, "the rest": 1}, "shares_of_the_lowest_empty_state_percent": {"Cr 3d": 76, "Se 4p": 4, "Br 4p": 3, "I 5p": 2, "the rest": 15}, "other_spins_edge_below_the_valence_band_top_eV": 0.07, "other_spins_edge_above_the_conduction_band_bottom_eV": 1.44, "top_and_bottom_have_opposite_spins": false}, "ground_state": {"method": "r²SCAN+rVV10", "program": "our DFT code", "energy_above_hull_meV_per_atom": 11, "magnetic_order": "ferromagnetic", "kind_of_order_is_decided_in_this_method": false}, "notes_on_the_results": {"notes": ["The remaining notes are on the crystal's structure and ground state.", "The magnetic order is undecided, since the lowest states are too close to rank with confidence.", "The gap depends on the order: in r²SCAN+rVV10 and on the same k-points, another state, with opposed spins and no net moment, has a gap that is 0.10 eV wider."]}, "run_times": {"this_property": ["Our DFT code, r²SCAN+rVV10 single point with density of states (6 atoms, 192 k-points, 1,155-point k-mesh for the density of states, spin-polarised): 43 s on 16 vCPUs (Intel Xeon)."]}}